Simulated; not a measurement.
{"formula": "Ba2Hf3Se8", "space_group": "C2/m", "property": "spin–orbit splittings at the band edges", "method": {"name": "r²SCAN with spin–orbit coupling", "program": "dft", "known_error": "In our tests on 11 semiconductors with no atom heavier than tellurium, r²SCAN's split-off energies were typically 5% under the measured ones (in Carrier and Wei, arXiv:cond-mat/0403409), while its gaps are usually too narrow, and its spin splittings have had only one test against measurement (Sakano et al., arXiv:1205.3005)."}, "notes": ["The bands, and so the gap, were made self-consistent with spin–orbit coupling, with no atom moved.", "The crystal has an inversion, which with time reversal keeps every level twofold, so no band's spins are split.", "Coordinates of k are in the reciprocal axes of the conventional cell.", "The remaining notes are on the crystal's structure and ground state.", "The gap in r²SCAN+rVV10 is typically 20 to 30% too narrow, by our tests.", "With spin–orbit coupling a gap in r²SCAN+rVV10 is usually too narrow, so it needn't be nearer the real one than the gap without."], "structure": {"cell": {"a": 15.482, "b": 7.836, "c": 6.819, "beta": 107.66}, "sites": [["Ba", "4i", 0.2588, 0, 0.8266], ["Hf", "2a", 0, 0, 0], ["Hf", "4h", 0, 0.2612, 0.5], ["Se", "4i", 0.1001, 0, 0.3955], ["Se", "4i", 0.3896, 0, 0.5417], ["Se", "8j", 0.0988, 0.238, 0.8941]], "relaxed_in": "r²SCAN+rVV10", "starting_structure": "a calculated one from the Alexandria database"}, "values": {"r²SCAN_gap_without_the_coupling_eV": 1.63, "r²SCAN_gap_with_the_coupling_eV": 1.51, "valence_top_at": "zone-boundary point k = (1, 0, 0)", "conduction_bottom_at": "Γ", "valence_spin_splitting_meV": 0, "valence_spin_splitting_coefficient_α_eV_Å": 0, "conduction_spin_splitting_meV": 0, "conduction_spin_splitting_coefficient_α_eV_Å": 0}, "ground_state": {"method": "r²SCAN+rVV10", "program": "dft", "energy_above_hull_meV_per_atom": 75, "magnetic_order": "none"}, "notes_on_the_results": {"notes": ["Without the coupling, neither edge is a threefold level that lies clear of the other bands, so no split-off energy is given."]}, "run_times": {"this_property": ["r²SCAN single point (13 atoms, 30 k-points): 14 s on 4 vCPUs (AMD EPYC).", "r²SCAN single point (13 atoms, 120 k-points): 13 s on 16 vCPUs (AMD EPYC).", "r²SCAN single point with band energies (13 atoms, 30 k-points, bands at 78 k-points): 17 s on 16 vCPUs (AMD EPYC).", "r²SCAN single point with band energies, 2 runs (13 atoms, 30 k-points): 28 s (bands at 15 k-points) and 38 s (bands at 30 k-points) on 4 vCPUs (AMD EPYC).", "r²SCAN+SOC single point with band energies (13 atoms, 30 k-points, with a search for the band edges over many further k-points): 30 s on 16 vCPUs (AMD EPYC).", "Together these used 21 vCPU-minutes."]}}